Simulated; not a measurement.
{"formula": "Y6Ge2TeS3", "space_group": "C2/m", "property": "electric field gradients and quadrupole couplings", "method": {"name": "r²SCAN", "program": "dft", "known_error": "In our tests on 74 crystals, 83 quadrupole couplings of various elements lay typically 10% from the measured ones, and within 25% four times in five, though small ones can be far off."}, "notes": ["The gradients are for atoms at rest. Vzz is the tensor's principal value of largest size. A coupling is the size of eQVzz/h, for the isotope's tabulated quadrupole moment Q (Stone, IAEA, INDC(NDS)-0833, 2021). A site's number counts its element's sites in the structure's order.", "Spin–orbit coupling is left out, which can move the gradients at and beside Te. In our tests it moved some heavy elements' by next to nothing, and Bi's in Bi₂Se₃ by over half."], "caution": "Some of these results are doubtful; see the notes after them.", "values": {"sites": {"Y1": {"Vzz_1e21_V_per_m2": 1.5, "asymmetry": 0.26}, "Y2": {"Vzz_1e21_V_per_m2": 2.32, "asymmetry": 0.66}, "Y3": {"Vzz_1e21_V_per_m2": -2.29, "asymmetry": 0.08}, "Ge": {"Vzz_1e21_V_per_m2": -0.76, "asymmetry": 0.77, "isotope": "73Ge", "quadrupole_coupling_size_MHz": 3.58, "highest_NQR_line_MHz": 0.567}, "Te": {"Vzz_1e21_V_per_m2": 4.45, "asymmetry": 0.5}, "S1": {"Vzz_1e21_V_per_m2": -1.65, "asymmetry": 0.73, "Vzz_axis": "at 53° to its shortest bond (to Y)", "isotope": "33S", "quadrupole_coupling_size_MHz": 2.77, "highest_NQR_line_MHz": 1.5}, "S2": {"Vzz_1e21_V_per_m2": -1.78, "asymmetry": 0.08, "Vzz_axis": "at 44° to its shortest bond (to Y)", "isotope": "33S", "quadrupole_coupling_size_MHz": 2.99, "highest_NQR_line_MHz": 1.5}}}, "structure": {"cell": {"a": 17.722, "b": 4.083, "c": 8.196, "beta": 102.44}, "sites": [["Y", "4i", 0.1681, 0, 0.5817], ["Y", "4i", 0.1747, 0, 0.0975], ["Y", "4i", 0.4964, 0, 0.7236], ["Ge", "4i", 0.3335, 0, 0.6661], ["Te", "2a", 0, 0, 0], ["S", "2c", 0, 0, 0.5], ["S", "4i", 0.3362, 0, 0.1644]], "relaxed_in": "r²SCAN", "starting_structure": "a calculated one from the Alexandria database"}, "ground_state": {"method": "r²SCAN", "program": "dft", "energy_above_hull_meV_per_atom": 52, "magnetic_order": "none"}, "notes_on_the_results": {"notes": ["By Löwdin's projections, S1's p orbital along the axis of Vzz holds 1.59 electrons, and the two across it 1.57 each on average; S2's p orbital along the axis of Vzz holds 1.62 electrons, and the two across it 1.60 each on average. These counts move charge from anions to cations, so they compare only between sites with like neighbours, and to about 0.03 electron. In our tests an imbalance of under 0.2 electron followed the gradient poorly.", "At Y1, Y2, Y3, Ge and Te, a coarser mesh of k-points may change the gradient by up to a quarter, or by 0.04 × 10²¹ V/m² where it is small."]}, "run_times": {"this_property": ["r²SCAN single point with electric field gradients, 2 runs (12 atoms): 12 s (288 k-points) and 24 s (756 k-points) on 16 vCPUs (AMD EPYC).", "r²SCAN single point (12 atoms, 288 k-points): 18 s on 16 vCPUs (AMD EPYC).", "Together these used 14 vCPU-minutes."]}}